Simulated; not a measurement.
{"formula": "Sr2Au6ZnSn", "space_group": "C2/m", "property": "Bader charges", "method": {"name": "r²SCAN, with Bader's analysis of the density", "program": "our DFT code", "known_error": "In our tests on over 100 crystals, our DFT code's and VASP's mean charges of an element differed by 0.01 e in the median, and by about 0.3 e at most, in perchlorates, where our DFT code's match a calculation with all the electrons."}, "notes": ["Sites are numbered by element in the order of the structure's list, and are given only where an element's atoms differ by 0.05 e or more.", "A Bader charge is not an oxidation state: in a salt it's usually smaller, and in an alloy it also counts how the atoms share the space.", "Our own script averages the atoms' charges, and gives any maximum of the density on a bond between two like atoms of a non-metal or metalloid to those atoms.", "Electrons between the atoms, as in an electride, count as an atom's unless the density has a maximum there.", "The values leave out spin–orbit coupling."], "structure": {"cell": {"a": 13.153, "b": 5.588, "c": 9.101, "beta": 134.01}, "sites": [["Sr", "4i", 0.249, 0, 0.789], ["Au", "4i", 0.2437, 0, 0.3903], ["Au", "8j", 0.0024, 0.2491, 0.7638], ["Zn", "2a", 0, 0, 0], ["Sn", "2d", 0, 0.5, 0.5]], "relaxed_in": "r²SCAN", "starting_structure": "a calculated one from the Alexandria database"}, "values": {"mean_charges_e": {"Sr": 1.5, "Au": -0.64, "Zn": 0.46, "Sn": 0.39}, "charges_of_unlike_sites_e": {"Au1": -0.59, "Au2": -0.67}, "mean_basin_volumes_Å3": {"Sr": 20.1, "Au": 27.0, "Zn": 14.5, "Sn": 23.9}}, "ground_state": {"method": "r²SCAN", "program": "our DFT code", "energy_above_hull_meV_per_atom": 87, "magnetic_order": "none"}, "run_times": {"this_property": ["Our DFT code, r²SCAN single point with Bader charges (10 atoms, 360 k-points): 28 s on 16 vCPUs (Intel Xeon)."]}}